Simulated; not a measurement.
{"formula": "Ag3Au4Sn", "space_group": "I4/mmm", "property": "Bader charges", "method": {"name": "r²SCAN, with Bader's analysis of the density", "program": "our DFT code", "known_error": "In our tests on over 100 crystals, our DFT code's and VASP's mean charges of an element differed by 0.01 e in the median, and by about 0.3 e at most, in perchlorates, where our DFT code's match a calculation with all the electrons."}, "notes": ["Sites are numbered by element in the order of the structure's list, and are given only where an element's atoms differ by 0.05 e or more.", "A Bader charge is not an oxidation state: in a salt it's usually smaller, and in an alloy it also counts how the atoms share the space.", "Our own script averages the atoms' charges, and gives any maximum of the density on a bond between two like atoms of a non-metal or metalloid to those atoms.", "Electrons between the atoms, as in an electride, count as an atom's unless the density has a maximum there.", "The values leave out spin–orbit coupling."], "values": {"mean_charges_e": {"Ag": 0.2, "Au": -0.34, "Sn": 0.75}, "charges_of_unlike_sites_e": {"Ag1": 0.17, "Ag2": 0.22}, "mean_basin_volumes_Å3": {"Ag": 16.1, "Au": 19.9, "Sn": 17.5}}, "structure": {"cell": {"a": 4.307, "c": 15.643}, "sites": [["Ag", "2a", 0, 0, 0], ["Ag", "4e", 0, 0, 0.2481], ["Au", "8g", 0, 0.5, 0.1272], ["Sn", "2b", 0, 0, 0.5]], "relaxed_in": "r²SCAN", "starting_structure": "a calculated one from the Alexandria database"}, "ground_state": {"method": "r²SCAN", "program": "our DFT code", "energy_above_hull_meV_per_atom": 48, "magnetic_order": "none"}, "run_times": {"this_property": ["Our DFT code, r²SCAN single point with Bader charges (8 atoms, 576 k-points): 19 s on 4 vCPUs (AMD EPYC)."]}}